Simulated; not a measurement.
{"formula": "Sr2Rh4Sn3", "space_group": "Cmce", "property": "plasma frequency and Fermi velocity", "method": {"name": "r²SCAN", "program": "The DFT code and BoltzTraP2 26.3.1", "known_error": "In our tests on 28 metals, its plasma frequencies missed the measured ones by 13% in the median and were mostly too high, most of all in the magnets Fe and FeSn, at 1.7 and 2.6 times the measured."}, "notes": ["BoltzTraP2 interpolated the bands from 1808 irreducible k-points. The sums over the Fermi surface are at 300 K, without spin–orbit coupling. The plasma frequency is Drude's, unscreened. All electrons are taken to have one mean free path λ, which isn't calculated. Correlations that make electrons heavier are left out."], "structure": {"cell": {"a": 6.14, "b": 16.15, "c": 7.514}, "sites": [["Sr", "8f", 0, 0.1017, 0.4176], ["Rh", "8e", 0.25, 0.4302, 0.25], ["Rh", "8f", 0, 0.1758, 0.0185], ["Sn", "4a", 0, 0, 0], ["Sn", "8e", 0.25, 0.2677, 0.25]], "relaxed_in": "r²SCAN", "starting_structure": "a calculated one from the Alexandria database"}, "values": {"plasma_frequency_eV": 2.53, "rms_fermi_velocity_1e5_m_per_s": 3.47, "resistivity_times_mean_free_path_1e-16_ohm_m2": 28.3, "lowest_plasma_frequency_eV": 2.41, "highest_plasma_frequency_eV": 2.61, "resistivity_times_mean_free_path_along_best_axis_1e-16_ohm_m2": 27.1, "resistivity_times_mean_free_path_along_worst_axis_1e-16_ohm_m2": 30.2}, "ground_state": {"method": "r²SCAN", "program": "dft", "energy_above_hull_meV_per_atom": 38, "magnetic_order": "none"}, "notes_on_the_results": {"notes": ["The plasma frequency is 2.61 eV along b, 2.58 along c and 2.41 along a, with a root mean square of 2.53. On their own k-mesh, these sums have 0.42 states per eV and atom at the Fermi level.", "The resistivity times λ is 27.1 × 10⁻¹⁶ Ω m² along c, 27.8 along b and 30.2 along a, with a harmonic mean of 28.3."]}, "run_times": {"this_property": ["r²SCAN single point with band energies, 11 runs (18 atoms, 120 k-points): from 14 s (bands at 50 k-points) to 67 s (bands at 320 k-points) on 16 vCPUs (AMD EPYC), summing to 8.6 min.", "BoltzTraP2, band interpolation and Boltzmann transport, 5 runs (18 atoms): from 3 s (9 bands, 268 irreducible k-points) to 28 s (9 bands, 1,808 irreducible k-points) on 4 vCPUs (Intel Xeon), summing to 43 s.", "Together these used 2.3 vCPU-hours."]}}